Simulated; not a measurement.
{"formula": "Y6Mg5Al", "space_group": "Cmmm", "property": "plasma frequency and Fermi velocity", "method": {"name": "r²SCAN", "program": "The DFT code and BoltzTraP2 26.3.1", "known_error": "In our tests on 28 metals, its plasma frequencies missed the measured ones by 13% in the median and were mostly too high, most of all in the magnets Fe and FeSn, at 1.7 and 2.6 times the measured."}, "notes": ["BoltzTraP2 interpolated the bands from 1881 irreducible k-points. The sums over the Fermi surface are at 300 K, without spin–orbit coupling. The plasma frequency is Drude's, unscreened. All electrons are taken to have one mean free path λ, which isn't calculated. Correlations that make electrons heavier are left out."], "values": {"plasma_frequency_eV": 2.92, "rms_fermi_velocity_1e5_m_per_s": 2.99, "resistivity_times_mean_free_path_1e-16_ohm_m2": 18.5, "lowest_plasma_frequency_eV": 2.66, "highest_plasma_frequency_eV": 3.26, "resistivity_times_mean_free_path_along_best_axis_1e-16_ohm_m2": 15.1, "resistivity_times_mean_free_path_along_worst_axis_1e-16_ohm_m2": 21.3}, "structure": {"cell": {"a": 5.335, "b": 16.029, "c": 7.539}, "sites": [["Y", "4k", 0, 0, 0.2594], ["Y", "8n", 0, 0.3379, 0.2559], ["Mg", "2b", 0.5, 0, 0], ["Mg", "4i", 0, 0.1682, 0], ["Mg", "4j", 0, 0.1714, 0.5], ["Al", "2c", 0.5, 0, 0.5]], "relaxed_in": "r²SCAN", "starting_structure": "a calculated one from the Alexandria database"}, "ground_state": {"method": "r²SCAN", "program": "dft", "energy_above_hull_meV_per_atom": 2, "magnetic_order": "none"}, "notes_on_the_results": {"notes": ["The plasma frequency is 3.26 eV along a, 2.80 along c and 2.66 along b, with a root mean square of 2.92. On their own k-mesh, these sums have 0.98 states per eV and atom at the Fermi level.", "The resistivity times λ is 15.1 × 10⁻¹⁶ Ω m² along a, 20.3 along c and 21.3 along b, with a harmonic mean of 18.5."]}, "run_times": {"this_property": ["r²SCAN single point with band energies, 9 runs (12 atoms, 144 k-points): from 9 s (bands at 50 k-points) to 68 s (bands at 1,881 k-points) on 16 vCPUs (AMD EPYC), summing to 3.6 min.", "BoltzTraP2, band interpolation and Boltzmann transport, 5 runs (12 atoms): from 4 s (8 bands, 50 irreducible k-points) to 28 s (9 bands, 1,881 irreducible k-points) on 4 vCPUs (AMD EPYC), summing to 48 s.", "Together these used 60 vCPU-minutes."]}}